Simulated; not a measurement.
{"formula": "La2Co3RuAs4", "space_group": "P-4m2", "property": "plasma frequency and Fermi velocity", "method": {"name": "r²SCAN", "program": "The DFT code and BoltzTraP2 26.3.1", "known_error": "In our tests on 28 metals, its plasma frequencies missed the measured ones by 13% in the median and were mostly too high, most of all in the magnets Fe and FeSn, at 1.7 and 2.6 times the measured."}, "notes": ["BoltzTraP2 interpolated the bands from 1904 irreducible k-points. The sums over the Fermi surface are at 300 K, without spin–orbit coupling, averaged over magnetic domains. The plasma frequency is Drude's, unscreened. All electrons are taken to have one mean free path λ, which isn't calculated. Correlations that make electrons heavier are left out.", "These are the figures of the magnetic order that is given, and can change much with that order.", "The remaining notes are on the crystal's structure and ground state.", "r²SCAN puts the magnetic metals Cr, Fe and Co too low in energy beside many of their compounds, so one that has been made can seem unstable, most of all where that element is among its competing phases.", "r²SCAN can give a metal moments that are too large, or that the real one lacks, and can choose the wrong order."], "values": {"plasma_frequency_eV": 2.87, "rms_fermi_velocity_1e5_m_per_s": 3.17, "resistivity_times_mean_free_path_1e-16_ohm_m2": 20.5, "lowest_plasma_frequency_eV": 1.65, "highest_plasma_frequency_eV": 3.32, "resistivity_times_mean_free_path_along_best_axis_1e-16_ohm_m2": 15.6, "resistivity_times_mean_free_path_along_worst_axis_1e-16_ohm_m2": 55.5}, "structure": {"cell": {"a": 4.212, "c": 9.582}, "sites": [["La", "2g", 0, 0.5, 0.2587], ["Co", "1a", 0, 0, 0], ["Co", "2g", 0, 0.5, 0.6099], ["Ru", "1b", 0.5, 0.5, 0], ["As", "1c", 0.5, 0.5, 0.5], ["As", "1d", 0, 0, 0.5], ["As", "2g", 0, 0.5, 0.8627]], "relaxed_in": "r²SCAN", "starting_structure": "a calculated one from the Alexandria database"}, "ground_state": {"method": "r²SCAN", "program": "dft", "energy_above_hull_meV_per_atom": 116, "magnetic_order": "antiferromagnetic"}, "notes_on_the_results": {"notes": ["The plasma frequency is 3.32 eV in the ab plane and 1.65 along c, with a root mean square of 2.87. On their own k-mesh, these sums have 0.53 states per eV and atom at the Fermi level.", "The resistivity times λ is 15.6 × 10⁻¹⁶ Ω m² in the ab plane and 55.5 along c, with a harmonic mean of 20.5."]}, "run_times": {"this_property": ["r²SCAN single point with band energies, 14 runs (20 atoms, 288 k-points, spin-polarised): from 1.9 min (bands at 50 k-points) to 7.4 min (bands at 126 k-points) on 16 vCPUs, summing to 63 min.", "BoltzTraP2, band interpolation and Boltzmann transport, 5 runs (20 atoms, 20 bands): from 4 s (50 irreducible k-points) to 31 s (1,904 irreducible k-points) on 4 vCPUs (AMD EPYC), summing to 57 s.", "Together these used 17 vCPU-hours."]}}